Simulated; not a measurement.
{"material": "amorphous SiO₂/largely crystalline HfO₂ with an oxide layer of 75% Ba and 25% Ta", "family": "dipole layers between amorphous silica and largely crystalline hafnia", "design": {"dopant": "Ta", "codopant": "Ba", "share": 75}, "added_cations_1e14_per_cm2": {"Ba": 5.44, "Ta": 1.81}, "method": "Learned potentials made this structure. NEP89 quenched the two films, and PET-MAD relaxed them, and then, with every mass set to 25 u, melted the middle of the stack at 5000 K, held it at 3200 K for 4.5 ps, cooled it to 1400 K in 9 ps and then to 100 K, and relaxed it. r²SCAN at 500 eV (PAW, Γ point, dipole correction) then relaxed it for up to 12 steps, towards 0.12 eV/Å. Atoms tagged 0 stayed where the potentials put them, and those tagged 2 moved as one body. The undoped stacks' and crystalline oxides' values were calculated beforehand in the DFT code, with the same PAW files. A threshold shift is the vacuum step of a blank, which is the same stack with a layer of HfO₂, less this stack's.", "check_against_measurements": "This method missed its check: for six elements, differences between mean shifts were 0.32 V off, where 0.25 was allowed and predicting no change gives 0.44. That supports a large change's direction, and not its size. The other quantities are unchecked. No measured shift was compared for Ba.", "limits": "There is no silicon channel, gate metal or fixed charge, and the layer was put at the interface by hand. The potentials have no explicit long-range electrostatics. PET-MAD's energies favour large dipoles more than r²SCAN's do, so it probably exaggerates differences between layers. The slab's free faces can set its gap. The melt's height is fixed by an assumed volume for each oxide, which the added thickness mostly repeats.", "note": "This is one small glass. Its step scatters from glass to glass by 0.6 to 1.2 V, depending on the layer, so only the mean of many is a prediction. A state's shares are as the DFT code divides it among the atoms, and another division would give other shares.", "zero_of_the_shifts": "The blank only adds HfO₂ to HfO₂, which should shift nothing, yet its vacuum step lies 0.26 ± 0.05 V from that of the stack with no layer, for an unknown cause. So the zero of these shifts is unsure by about that much, and those from the blank were mostly more negative than the measured ones.", "threshold_shift_of_all_cells_V": {"mean": -1.09, "standard_error": 0.079, "cells": 127, "mean_from_the_stack_with_no_layer": -0.825}, "r2SCAN": {"vacuum_step_hafnia_less_silica_eV": 1.009, "slab_gap_eV": 3.236, "highest_filled_state_shares": {"Si": 0.0, "O": 0.95, "Hf": 0.05, "Ba": 0.0, "Ta": 0.0}, "lowest_empty_state_shares": {"Si": 0.2, "O": 0.7, "Hf": 0.01, "Ba": 0.09, "Ta": 0.01}, "threshold_shift_V": -3.092, "largest_force_left_eV_per_angstrom": 0.094, "dopants": {"Ba": {"effective_coordination_number": 5.84, "oxygen_bond_angstrom": 2.711, "share_of_its_oxygens_on_Si": 0.53, "share_of_its_oxygens_on_Hf": 0.62}, "Ta": {"effective_coordination_number": 4.65, "oxygen_bond_angstrom": 1.919, "share_of_its_oxygens_on_Si": 0.44, "share_of_its_oxygens_on_Hf": 0.44}}, "Si_O_Si_bridges": 39, "oxygens_on_one_Si": 18, "O_O_bonds": 0}, "structure_from_the_learned_potentials": {"cell_angstrom": [10.5, 10.5, 30.0], "elements": "Si Si Si O O Si O Si O O O O O Si O Si O Si O O O Si O O Si O O O O O Si Si Si O Si Si O Si O O O O Si O Si O O O O O Si Si O O O Si Si O O O Si O O Si O O O O O O O O Hf O O O Hf O O O O O O O O O O O Hf Hf O O O O Hf O Hf Hf Hf Hf Hf O O O O Hf O Hf O Hf Hf O O O O Hf O O Hf O Hf Hf Hf O O Hf Hf O Hf Hf O O O O Hf O O O O O O O O O O O O O O O Ba Ta O Ba Ba O O Ta O Ba O Ba Ba", "tags": "1000001001111010101000100000111111001100000110100011111111101111011010001222122122122221111112211121212112121222112111222112211122122121112212211111111111111111111", "positions_angstrom": [[4.502, 6.014, 12.151], [4.351, 6.326, 8.958], [2.448, 8.462, 8.109], [2.838, 4.144, 6.269], [7.627, 9.33, 5.411], [5.653, 1.527, 7.858], [5.243, 0.69, 9.183], [7.677, 0.293, 6.106], [6.146, 0.677, 6.539], [0.944, 1.593, 11.346], [7.62, 7.335, 16.937], [4.048, 6.289, 10.576], [4.191, 7.293, 13.15], [7.079, 5.138, 6.211], [7.592, 8.314, 11.99], [1.261, 4.443, 6.519], [2.094, 3.821, 10.457], [0.442, 7.311, 6.46], [6.31, 8.072, 14.82], [1.574, 8.473, 6.726], [0.241, 3.421, 5.718], [9.214, 2.897, 6.034], [6.218, 9.728, 16.924], [8.537, 1.519, 5.375], [8.112, 7.9, 6.041], [5.745, 7.101, 8.8], [7.882, 7.853, 7.662], [10.353, 6.924, 7.91], [10.043, 3.578, 10.265], [8.963, 5.982, 12.329], [0.232, 7.343, 9.474], [8.559, 7.223, 11.412], [7.163, 8.654, 16.183], [0.711, 5.976, 10.188], [7.291, 6.694, 8.651], [4.309, 4.074, 6.948], [4.386, 3.904, 18.972], [4.692, 8.164, 14.434], [3.362, 9.729, 8.457], [4.557, 2.524, 7.26], [8.149, 4.062, 5.65], [8.451, 0.153, 7.523], [8.473, 1.536, 8.392], [9.751, 8.025, 10.55], [3.77, 0.159, 9.678], [7.405, 5.312, 7.803], [1.442, 8.406, 9.378], [3.285, 7.091, 8.023], [7.002, 2.208, 8.462], [9.685, 7.836, 5.607], [4.62, 3.032, 17.646], [9.958, 2.089, 10.932], [7.949, 6.386, 10.052], [3.459, 2.237, 12.058], [10.09, 0.634, 14.068], [8.88, 1.671, 13.826], [2.376, 2.306, 10.875], [9.096, 1.219, 9.861], [9.01, 2.176, 12.228], [4.376, 4.826, 8.382], [3.881, 3.3, 13.27], [8.55, 9.448, 15.787], [2.828, 1.49, 9.582], [0.82, 4.466, 9.721], [0.984, 4.418, 8.139], [3.573, 4.792, 12.723], [3.783, 9.994, 11.095], [9.368, 2.627, 7.632], [7.4, 1.035, 13.959], [7.318, 6.586, 5.477], [1.026, 5.926, 5.881], [5.529, 4.662, 6.022], [7.636, 6.043, 18.602], [3.696, 6.416, 22.803], [6.183, 1.17, 24.562], [3.696, 9.915, 22.804], [9.069, 2.949, 20.408], [6.226, 6.416, 22.605], [0.979, 6.412, 22.626], [7.448, 4.234, 19.791], [6.182, 4.667, 24.559], [3.384, 1.162, 24.622], [3.702, 9.748, 18.18], [8.623, 8.164, 24.625], [0.938, 4.662, 24.582], [6.183, 8.172, 24.555], [8.953, 2.909, 22.81], [1.44, 8.159, 19.58], [7.73, 9.111, 20.762], [6.403, 2.287, 15.331], [5.482, 1.85, 18.409], [10.198, 4.592, 21.009], [8.232, 4.767, 16.989], [6.225, 9.923, 22.601], [2.235, 6.413, 24.205], [2.116, 0.288, 20.077], [5.815, 2.983, 20.292], [0.466, 6.521, 20.351], [10.07, 1.161, 23.105], [0.389, 9.839, 19.794], [7.476, 9.914, 24.19], [9.874, 8.348, 21.008], [0.98, 9.914, 22.624], [10.088, 1.228, 20.958], [4.635, 1.327, 20.939], [2.235, 2.912, 24.205], [4.899, 4.661, 21.096], [10.068, 4.661, 23.108], [7.507, 7.366, 20.147], [7.476, 6.414, 24.192], [2.235, 9.913, 24.206], [8.952, 9.912, 22.808], [5.396, 3.716, 16.424], [4.334, 8.105, 20.873], [6.228, 2.912, 22.602], [3.99, 9.98, 20.116], [0.129, 1.507, 16.384], [6.113, 9.853, 19.739], [7.476, 2.91, 24.191], [3.383, 8.163, 24.622], [4.814, 4.666, 23.086], [7.114, 0.527, 18.418], [9.359, 3.2, 16.855], [0.98, 2.907, 22.623], [3.698, 2.914, 22.806], [4.26, 6.208, 20.034], [3.97, 10.072, 16.296], [4.922, 1.216, 15.797], [4.813, 8.167, 23.084], [4.816, 1.165, 23.085], [7.442, 1.707, 20.119], [0.939, 8.164, 24.582], [8.622, 4.66, 24.623], [2.185, 0.385, 15.608], [10.069, 8.163, 23.107], [2.299, 5.729, 19.721], [0.71, 8.642, 15.062], [5.564, 6.296, 18.635], [0.94, 1.165, 24.582], [8.626, 1.16, 24.624], [0.77, 3.906, 16.202], [8.953, 6.413, 22.813], [3.382, 4.665, 24.62], [0.319, 9.649, 17.663], [4.406, 9.709, 14.065], [6.029, 5.647, 12.321], [8.69, 9.991, 19.229], [3.815, 8.012, 15.79], [9.778, 6.313, 18.828], [5.432, 3.054, 13.615], [6.192, 10.23, 12.104], [1.83, 2.367, 15.948], [3.056, 2.509, 17.352], [2.078, 2.905, 20.284], [1.511, 7.137, 17.175], [2.763, 2.94, 14.4], [7.774, 1.793, 16.88], [10.371, 10.04, 15.89], [9.993, 2.9, 18.707], [7.333, 4.075, 11.135], [8.697, 3.05, 14.703], [7.821, 5.845, 14.588], [1.957, 9.79, 12.975]]}, "structure_after_r2SCAN": {"cell_angstrom": [10.5, 10.5, 30.0], "elements": "Si Si Si O O Si O Si O O O O O Si O Si O Si O O O Si O O Si O O O O O Si Si Si O Si Si O Si O O O O Si O Si O O O O O Si Si O O O Si Si O O O Si O O Si O O O O O O O O Hf O O O Hf O O O O O O O O O O O Hf Hf O O O O Hf O Hf Hf Hf Hf Hf O O O O Hf O Hf O Hf Hf O O O O Hf O O Hf O Hf Hf Hf O O Hf Hf O Hf Hf O O O O Hf O O O O O O O O O O O O O O O Ba Ta O Ba Ba O O Ta O Ba O Ba Ba", "tags": "1000001001111010101000100000111111001100000110100011111111101111011010001222122122122221111112211121212112121222112111222112211122122121112212211111111111111111111", "positions_angstrom": [[4.37, 6.103, 12.159], [4.351, 6.326, 8.958], [2.448, 8.462, 8.109], [2.838, 4.144, 6.269], [7.627, 9.33, 5.411], [5.653, 1.527, 7.858], [5.192, 0.726, 9.188], [7.677, 0.293, 6.106], [6.146, 0.677, 6.539], [0.878, 1.632, 11.331], [7.276, 7.479, 16.896], [3.995, 6.342, 10.551], [3.954, 7.379, 13.116], [7.079, 5.138, 6.211], [7.549, 8.429, 11.888], [1.261, 4.443, 6.519], [2.051, 3.833, 10.432], [0.442, 7.311, 6.46], [6.041, 8.244, 14.754], [1.574, 8.473, 6.726], [0.241, 3.421, 5.718], [9.214, 2.897, 6.034], [5.89, 9.863, 16.893], [8.537, 1.519, 5.375], [8.112, 7.9, 6.041], [5.745, 7.101, 8.8], [7.882, 7.853, 7.662], [10.353, 6.924, 7.91], [9.982, 3.625, 10.242], [8.887, 6.101, 12.365], [0.214, 7.361, 9.474], [8.513, 7.304, 11.392], [6.857, 8.814, 16.152], [0.678, 5.995, 10.191], [7.291, 6.694, 8.651], [4.309, 4.074, 6.948], [3.975, 4.111, 18.873], [4.407, 8.255, 14.421], [3.362, 9.729, 8.457], [4.557, 2.524, 7.26], [8.149, 4.062, 5.65], [8.451, 0.153, 7.523], [8.473, 1.536, 8.392], [9.729, 8.062, 10.523], [3.707, 0.195, 9.671], [7.405, 5.312, 7.803], [1.434, 8.407, 9.367], [3.285, 7.091, 8.023], [7.002, 2.208, 8.462], [9.685, 7.836, 5.607], [4.271, 3.24, 17.568], [9.892, 2.146, 10.931], [7.945, 6.402, 10.053], [3.417, 2.29, 12.005], [9.87, 0.777, 14.08], [8.669, 1.811, 13.8], [2.317, 2.314, 10.844], [9.096, 1.226, 9.852], [8.927, 2.275, 12.201], [4.376, 4.826, 8.382], [3.714, 3.386, 13.226], [8.24, 9.597, 15.737], [2.753, 1.512, 9.53], [0.779, 4.486, 9.719], [0.984, 4.418, 8.139], [3.421, 4.875, 12.656], [3.637, 10.048, 11.09], [9.368, 2.627, 7.632], [7.181, 1.202, 13.875], [7.318, 6.586, 5.477], [1.026, 5.926, 5.881], [5.529, 4.662, 6.022], [7.256, 6.209, 18.583], [3.187, 6.611, 22.748], [5.674, 1.365, 24.507], [3.187, 10.111, 22.749], [8.646, 3.152, 20.369], [5.717, 6.612, 22.55], [0.47, 6.607, 22.571], [7.027, 4.425, 19.751], [5.674, 4.863, 24.504], [2.875, 1.357, 24.568], [3.305, 9.898, 18.109], [8.114, 8.359, 24.57], [0.429, 4.858, 24.527], [5.674, 8.368, 24.5], [8.444, 3.104, 22.756], [1.057, 8.403, 19.684], [7.265, 9.292, 20.738], [6.152, 2.442, 15.311], [5.12, 2.058, 18.324], [9.734, 4.807, 20.958], [7.92, 4.889, 16.956], [5.716, 10.118, 22.546], [1.726, 6.608, 24.15], [1.693, 0.53, 19.992], [5.372, 3.171, 20.248], [0.05, 6.728, 20.344], [9.562, 1.356, 23.05], [-0.041, 10.059, 19.842], [6.967, 10.109, 24.135], [9.398, 8.528, 20.968], [0.471, 10.109, 22.57], [9.625, 1.404, 20.91], [4.173, 1.53, 20.858], [1.726, 3.107, 24.15], [4.402, 4.824, 21.034], [9.559, 4.856, 23.053], [7.071, 7.558, 20.089], [6.967, 6.609, 24.137], [1.726, 10.108, 24.151], [8.443, 10.107, 22.754], [5.079, 3.868, 16.335], [3.911, 8.301, 20.816], [5.719, 3.107, 22.548], [3.543, 10.167, 20.06], [-0.138, 1.624, 16.415], [5.677, 10.067, 19.684], [6.967, 3.106, 24.136], [2.874, 8.358, 24.567], [4.305, 4.861, 23.031], [6.733, 0.718, 18.408], [9.084, 3.343, 16.84], [0.471, 3.103, 22.568], [3.19, 3.11, 22.752], [3.872, 6.407, 19.981], [3.698, 10.211, 16.247], [4.692, 1.314, 15.659], [4.304, 8.362, 23.029], [4.306, 1.361, 23.03], [7.016, 1.911, 20.086], [0.43, 8.36, 24.528], [8.113, 4.856, 24.568], [1.896, 0.497, 15.548], [9.56, 8.359, 23.052], [1.893, 5.969, 19.643], [0.42, 8.761, 15.098], [5.184, 6.472, 18.584], [0.43, 1.36, 24.527], [8.116, 1.355, 24.569], [0.454, 4.017, 16.077], [8.444, 6.608, 22.758], [2.873, 4.86, 24.565], [-0.068, 9.788, 17.689], [4.069, 9.783, 14.025], [5.905, 5.822, 12.384], [8.266, 10.177, 19.22], [3.561, 8.119, 15.786], [9.388, 6.539, 18.796], [5.272, 3.218, 13.569], [5.975, 10.199, 12.23], [1.526, 2.487, 15.831], [2.746, 2.662, 17.214], [1.676, 3.123, 20.247], [1.273, 7.381, 17.284], [2.544, 3.034, 14.297], [7.492, 1.937, 16.848], [10.074, 10.17, 15.91], [9.646, 3.107, 18.699], [7.252, 4.18, 11.334], [8.468, 3.205, 14.638], [7.661, 6.032, 14.644], [1.666, 9.801, 12.982]]}, "run_times": ["melt and quench of 2 cells with the learned potential PET-MAD, 64 runs (163 atoms): 2,052 to 5,131 s each on 4 vCPUs (AMD EPYC, Intel Xeon).", "r²SCAN relaxation, 128 runs (163 atoms): 124 to 1,197 s each on 16 vCPUs (AMD EPYC, Intel Xeon).", "HSE06 single point, 4 runs (163 atoms): 412 to 1,347 s each on 16 vCPUs (AMD EPYC, Intel Xeon)."]}